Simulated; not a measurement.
{"series": "A molecule breaks one of a surface atom's bonds (the proton's relay: none; the surface: Si₀.₅Ge₀.₅(100)-(2×1), with one H on each dimer atom; the site: 6; the bond: to *Si (a back bond); the atom's end groups: H; the atom's bonds to the solid: 3)", "what_changes": "the etchant", "about": "These values are gathered from the members' own records, and the series may have further members that aren't given here. A pair of members is compared in the methods that have both. The methods disagree on it if two put it in opposite orders, each by more than any stated margin, and it's otherwise too close to tell if one is within that margin. Signs are counted likewise. A percentage is null where the mean size is within the margin. Agreement between methods doesn't show that they're right.", "quantities": [{"quantity": "the barrier from the lowest earlier minimum on the surface to the saddle, in eV", "methods_and_checks": [{"for": ["Cl₂", "F₂", "H₂O₂"], "about": "Plane-wave PAW DFT on slabs in VASP 6.6.1, with no zero-point terms. A learned potential proposed the structures, r²SCAN+rVV10 converged them, and any other method is a single point on those. Where 17 saddles from the same search were set against experiments, mostly for small molecules on silicon and metals, r²SCAN+rVV10's energy from the gas was off by 0.38 eV on average (70% of their mean size), and too low in 16. Against seven measured activation energies of eliminations from silanes, halodisilanes and germanes in the gas, r²SCAN+rVV10 with zero-point terms was off by 0.18 eV on average (8%), and missed our mark on the changes between like reactions (0.28 eV off, or about 100% of their mean size). On those molecules ωB97M-V (7%) and CCSD(T) (5%) met our marks. The highest step of one atom's removal didn't predict the measured activation energies of eight whole etches of Si and SiO₂, and missed our mark. Three of those, all by halogens or their atoms, had a stage for which no path to a stable product was found, and the other five were off by 0.8 eV on average (about 80%). These checks, and any counts of repeated searches, are from calculations in our DFT code, another code. The quickest 26 of 28 steps that were searched afresh in both codes had the same sort of outcome, though in one a search found only a part of the path. Their r²SCAN+rVV10 barriers and other energies differed by a mean 0.018 eV (under 2%), and by at most 0.05 eV but for two reaction energies (0.13 and 0.28 eV), whose searches probably found different products. The other 2 weren't compared. RPBE has no dispersion term, so can put a state that dispersion binds, as it does a large adsorbed molecule, far too high. The methods' agreement is therefore also counted without it."}, {"for": ["HCl", "HF", "H₂O"], "about": "Plane-wave PAW DFT on slabs in VASP 6.6.1, with no zero-point terms. A learned potential proposed the structures, r²SCAN+rVV10 converged them, and any other method is a single point on those. Where 17 saddles from the same search were set against experiments, mostly for small molecules on silicon and metals, r²SCAN+rVV10's energy from the gas was off by 0.38 eV on average (70% of their mean size), and too low in 16. Against seven measured activation energies of eliminations from silanes, halodisilanes and germanes in the gas, r²SCAN+rVV10 with zero-point terms was off by 0.18 eV on average (8%), and missed our mark on the changes between like reactions (0.28 eV off, or about 100% of their mean size). On those molecules ωB97M-V (7%) and CCSD(T) (5%) met our marks. The highest step of one atom's removal didn't predict the measured activation energies of eight whole etches of Si and SiO₂, and missed our mark. Three of those, all by halogens or their atoms, had a stage for which no path to a stable product was found, and the other five were off by 0.8 eV on average (about 80%). These checks, and any counts of repeated searches, are from calculations in our DFT code, another code. The quickest 26 of 28 steps that were searched afresh in both codes had the same sort of outcome, though in one a search found only a part of the path. Their r²SCAN+rVV10 barriers and other energies differed by a mean 0.018 eV (under 2%), and by at most 0.05 eV but for two reaction energies (0.13 and 0.28 eV), whose searches probably found different products. The other 2 weren't compared. RPBE has no dispersion term, so can put a state that dispersion binds, as it does a large adsorbed molecule, far too high. The methods' agreement is therefore also counted without it. A value “on a cluster” is a hybrid's on the slab, corrected to the named method on a cluster that is cut from it, and so isn't independent of that hybrid's."}], "members": [{"member": "Cl₂", "note": "No path was found. A search for the etchant's first reaction there has a record of its own."}, {"member": "F₂", "note": "No path was found. A search for the etchant's first reaction there has a record of its own."}, {"member": "HCl", "note": "Its own record lists a doubt. ", "r²SCAN+rVV10": 1.23, "HSE06-D3(BJ)": 1.34, "rev-vdW-DF2": 1.1, "RPBE": 1.39, "ωB97M-V on a cluster": 1.36}, {"member": "HF", "note": "Its own record lists a doubt.", "r²SCAN+rVV10": 1.59, "HSE06-D3(BJ)": 1.77, "rev-vdW-DF2": 1.48, "RPBE": 1.64, "ωB97M-V on a cluster": 1.81}, {"member": "H₂O", "note": "Its own record lists a doubt.", "r²SCAN+rVV10": 1.53, "HSE06-D3(BJ)": 1.54, "rev-vdW-DF2": 1.45, "RPBE": 1.57, "ωB97M-V on a cluster": 1.63}, {"member": "H₂O₂", "note": "No path was found. A search for the etchant's first reaction there has a record of its own."}], "agreement": {"margin": 0.03, "all methods but RPBE and ωB97M-V on a cluster": {"on_each_member's_sign": {"agree": 3, "disagree": 0}, "on_each_pair's_order": {"agree": 2, "disagree": 0, "too_close_to_tell": 1}}, "all methods": {"on_each_member's_sign": {"agree": 3, "disagree": 0}, "on_each_pair's_order": {"agree": 2, "disagree": 0, "too_close_to_tell": 1}}, "HSE06-D3(BJ) against r²SCAN+rVV10": {"on_each_member's_sign": {"agree": 3, "disagree": 0}, "on_each_pair's_order": {"agree": 3, "disagree": 0}, "mean_difference": 0.1, "mean_absolute_difference_as_percent_of_the_mean_size": 6.9, "mean_absolute_difference_in_changes_between_members_as_percent_of_their_mean_size": 47.2}, "rev-vdW-DF2 against r²SCAN+rVV10": {"on_each_member's_sign": {"agree": 3, "disagree": 0}, "on_each_pair's_order": {"agree": 2, "disagree": 0, "too_close_to_tell": 1}, "mean_difference": -0.107, "mean_absolute_difference_as_percent_of_the_mean_size": 7.4, "mean_absolute_difference_in_changes_between_members_as_percent_of_their_mean_size": 13.9}, "RPBE against r²SCAN+rVV10": {"on_each_member's_sign": {"agree": 3, "disagree": 0}, "on_each_pair's_order": {"agree": 3, "disagree": 0}, "mean_difference": 0.0833, "mean_absolute_difference_as_percent_of_the_mean_size": 5.7, "mean_absolute_difference_in_changes_between_members_as_percent_of_their_mean_size": 33.3}, "ωB97M-V on a cluster against r²SCAN+rVV10": {"on_each_member's_sign": {"agree": 3, "disagree": 0}, "on_each_pair's_order": {"agree": 3, "disagree": 0}, "mean_difference": 0.15, "mean_absolute_difference_as_percent_of_the_mean_size": 10.3, "mean_absolute_difference_in_changes_between_members_as_percent_of_their_mean_size": 33.3}}}, {"quantity": "the largest rise on the whole way from the reactants to the products, any desorption included, in eV", "methods_and_checks": [{"for": ["Cl₂", "F₂", "H₂O₂"], "about": "Plane-wave PAW DFT on slabs in VASP 6.6.1, with no zero-point terms. A learned potential proposed the structures, r²SCAN+rVV10 converged them, and any other method is a single point on those. Where 17 saddles from the same search were set against experiments, mostly for small molecules on silicon and metals, r²SCAN+rVV10's energy from the gas was off by 0.38 eV on average (70% of their mean size), and too low in 16. Against seven measured activation energies of eliminations from silanes, halodisilanes and germanes in the gas, r²SCAN+rVV10 with zero-point terms was off by 0.18 eV on average (8%), and missed our mark on the changes between like reactions (0.28 eV off, or about 100% of their mean size). On those molecules ωB97M-V (7%) and CCSD(T) (5%) met our marks. The highest step of one atom's removal didn't predict the measured activation energies of eight whole etches of Si and SiO₂, and missed our mark. Three of those, all by halogens or their atoms, had a stage for which no path to a stable product was found, and the other five were off by 0.8 eV on average (about 80%). These checks, and any counts of repeated searches, are from calculations in our DFT code, another code. The quickest 26 of 28 steps that were searched afresh in both codes had the same sort of outcome, though in one a search found only a part of the path. Their r²SCAN+rVV10 barriers and other energies differed by a mean 0.018 eV (under 2%), and by at most 0.05 eV but for two reaction energies (0.13 and 0.28 eV), whose searches probably found different products. The other 2 weren't compared. RPBE has no dispersion term, so can put a state that dispersion binds, as it does a large adsorbed molecule, far too high. The methods' agreement is therefore also counted without it."}, {"for": ["HCl", "HF", "H₂O"], "about": "Plane-wave PAW DFT on slabs in VASP 6.6.1, with no zero-point terms. A learned potential proposed the structures, r²SCAN+rVV10 converged them, and any other method is a single point on those. Where 17 saddles from the same search were set against experiments, mostly for small molecules on silicon and metals, r²SCAN+rVV10's energy from the gas was off by 0.38 eV on average (70% of their mean size), and too low in 16. Against seven measured activation energies of eliminations from silanes, halodisilanes and germanes in the gas, r²SCAN+rVV10 with zero-point terms was off by 0.18 eV on average (8%), and missed our mark on the changes between like reactions (0.28 eV off, or about 100% of their mean size). On those molecules ωB97M-V (7%) and CCSD(T) (5%) met our marks. The highest step of one atom's removal didn't predict the measured activation energies of eight whole etches of Si and SiO₂, and missed our mark. Three of those, all by halogens or their atoms, had a stage for which no path to a stable product was found, and the other five were off by 0.8 eV on average (about 80%). These checks, and any counts of repeated searches, are from calculations in our DFT code, another code. The quickest 26 of 28 steps that were searched afresh in both codes had the same sort of outcome, though in one a search found only a part of the path. Their r²SCAN+rVV10 barriers and other energies differed by a mean 0.018 eV (under 2%), and by at most 0.05 eV but for two reaction energies (0.13 and 0.28 eV), whose searches probably found different products. The other 2 weren't compared. RPBE has no dispersion term, so can put a state that dispersion binds, as it does a large adsorbed molecule, far too high. The methods' agreement is therefore also counted without it. A value “on a cluster” is a hybrid's on the slab, corrected to the named method on a cluster that is cut from it, and so isn't independent of that hybrid's."}], "members": [{"member": "Cl₂", "note": "No path was found. A search for the etchant's first reaction there has a record of its own."}, {"member": "F₂", "note": "No path was found. A search for the etchant's first reaction there has a record of its own."}, {"member": "HCl", "note": "Its own record lists a doubt. ", "r²SCAN+rVV10": 1.23, "HSE06-D3(BJ)": 1.34, "rev-vdW-DF2": 1.1, "RPBE": 1.55, "ωB97M-V on a cluster": 1.36}, {"member": "HF", "note": "Its own record lists a doubt.", "r²SCAN+rVV10": 1.59, "HSE06-D3(BJ)": 1.77, "rev-vdW-DF2": 1.48, "RPBE": 1.64, "ωB97M-V on a cluster": 1.81}, {"member": "H₂O", "note": "Its own record lists a doubt.", "r²SCAN+rVV10": 1.53, "HSE06-D3(BJ)": 1.54, "rev-vdW-DF2": 1.45, "RPBE": 1.68, "ωB97M-V on a cluster": 1.63}, {"member": "H₂O₂", "note": "No path was found. A search for the etchant's first reaction there has a record of its own."}], "agreement": {"margin": 0.03, "all methods but RPBE and ωB97M-V on a cluster": {"on_each_member's_sign": {"agree": 3, "disagree": 0}, "on_each_pair's_order": {"agree": 2, "disagree": 0, "too_close_to_tell": 1}}, "all methods": {"on_each_member's_sign": {"agree": 3, "disagree": 0}, "on_each_pair's_order": {"agree": 2, "disagree": 1}}, "HSE06-D3(BJ) against r²SCAN+rVV10": {"on_each_member's_sign": {"agree": 3, "disagree": 0}, "on_each_pair's_order": {"agree": 3, "disagree": 0}, "mean_difference": 0.1, "mean_absolute_difference_as_percent_of_the_mean_size": 6.9, "mean_absolute_difference_in_changes_between_members_as_percent_of_their_mean_size": 47.2}, "rev-vdW-DF2 against r²SCAN+rVV10": {"on_each_member's_sign": {"agree": 3, "disagree": 0}, "on_each_pair's_order": {"agree": 2, "disagree": 0, "too_close_to_tell": 1}, "mean_difference": -0.107, "mean_absolute_difference_as_percent_of_the_mean_size": 7.4, "mean_absolute_difference_in_changes_between_members_as_percent_of_their_mean_size": 13.9}, "RPBE against r²SCAN+rVV10": {"on_each_member's_sign": {"agree": 3, "disagree": 0}, "on_each_pair's_order": {"agree": 2, "disagree": 1}, "mean_difference": 0.173, "mean_absolute_difference_as_percent_of_the_mean_size": 12.0, "mean_absolute_difference_in_changes_between_members_as_percent_of_their_mean_size": 75.0}, "ωB97M-V on a cluster against r²SCAN+rVV10": {"on_each_member's_sign": {"agree": 3, "disagree": 0}, "on_each_pair's_order": {"agree": 3, "disagree": 0}, "mean_difference": 0.15, "mean_absolute_difference_as_percent_of_the_mean_size": 10.3, "mean_absolute_difference_in_changes_between_members_as_percent_of_their_mean_size": 33.3}}}, {"quantity": "the saddle's energy from the gas, in eV", "methods_and_checks": [{"for": ["Cl₂", "F₂", "H₂O₂"], "about": "Plane-wave PAW DFT on slabs in VASP 6.6.1, with no zero-point terms. A learned potential proposed the structures, r²SCAN+rVV10 converged them, and any other method is a single point on those. Where 17 saddles from the same search were set against experiments, mostly for small molecules on silicon and metals, r²SCAN+rVV10's energy from the gas was off by 0.38 eV on average (70% of their mean size), and too low in 16. Against seven measured activation energies of eliminations from silanes, halodisilanes and germanes in the gas, r²SCAN+rVV10 with zero-point terms was off by 0.18 eV on average (8%), and missed our mark on the changes between like reactions (0.28 eV off, or about 100% of their mean size). On those molecules ωB97M-V (7%) and CCSD(T) (5%) met our marks. The highest step of one atom's removal didn't predict the measured activation energies of eight whole etches of Si and SiO₂, and missed our mark. Three of those, all by halogens or their atoms, had a stage for which no path to a stable product was found, and the other five were off by 0.8 eV on average (about 80%). These checks, and any counts of repeated searches, are from calculations in our DFT code, another code. The quickest 26 of 28 steps that were searched afresh in both codes had the same sort of outcome, though in one a search found only a part of the path. Their r²SCAN+rVV10 barriers and other energies differed by a mean 0.018 eV (under 2%), and by at most 0.05 eV but for two reaction energies (0.13 and 0.28 eV), whose searches probably found different products. The other 2 weren't compared. RPBE has no dispersion term, so can put a state that dispersion binds, as it does a large adsorbed molecule, far too high. The methods' agreement is therefore also counted without it."}, {"for": ["HCl", "HF", "H₂O"], "about": "Plane-wave PAW DFT on slabs in VASP 6.6.1, with no zero-point terms. A learned potential proposed the structures, r²SCAN+rVV10 converged them, and any other method is a single point on those. Where 17 saddles from the same search were set against experiments, mostly for small molecules on silicon and metals, r²SCAN+rVV10's energy from the gas was off by 0.38 eV on average (70% of their mean size), and too low in 16. Against seven measured activation energies of eliminations from silanes, halodisilanes and germanes in the gas, r²SCAN+rVV10 with zero-point terms was off by 0.18 eV on average (8%), and missed our mark on the changes between like reactions (0.28 eV off, or about 100% of their mean size). On those molecules ωB97M-V (7%) and CCSD(T) (5%) met our marks. The highest step of one atom's removal didn't predict the measured activation energies of eight whole etches of Si and SiO₂, and missed our mark. Three of those, all by halogens or their atoms, had a stage for which no path to a stable product was found, and the other five were off by 0.8 eV on average (about 80%). These checks, and any counts of repeated searches, are from calculations in our DFT code, another code. The quickest 26 of 28 steps that were searched afresh in both codes had the same sort of outcome, though in one a search found only a part of the path. Their r²SCAN+rVV10 barriers and other energies differed by a mean 0.018 eV (under 2%), and by at most 0.05 eV but for two reaction energies (0.13 and 0.28 eV), whose searches probably found different products. The other 2 weren't compared. RPBE has no dispersion term, so can put a state that dispersion binds, as it does a large adsorbed molecule, far too high. The methods' agreement is therefore also counted without it. A value “on a cluster” is a hybrid's on the slab, corrected to the named method on a cluster that is cut from it, and so isn't independent of that hybrid's."}], "members": [{"member": "Cl₂", "note": "No path was found. A search for the etchant's first reaction there has a record of its own."}, {"member": "F₂", "note": "No path was found. A search for the etchant's first reaction there has a record of its own."}, {"member": "HCl", "note": "Its own record lists a doubt. ", "r²SCAN+rVV10": 1.04, "HSE06-D3(BJ)": 1.1, "rev-vdW-DF2": 0.91, "RPBE": 1.55, "ωB97M-V on a cluster": 1.16}, {"member": "HF", "note": "Its own record lists a doubt.", "r²SCAN+rVV10": 1.35, "HSE06-D3(BJ)": 1.58, "rev-vdW-DF2": 1.26, "RPBE": 1.67, "ωB97M-V on a cluster": 1.61}, {"member": "H₂O", "note": "Its own record lists a doubt.", "r²SCAN+rVV10": 1.28, "HSE06-D3(BJ)": 1.32, "rev-vdW-DF2": 1.23, "RPBE": 1.68, "ωB97M-V on a cluster": 1.39}, {"member": "H₂O₂", "note": "No path was found. A search for the etchant's first reaction there has a record of its own."}], "agreement": {"margin": 0.03, "all methods but RPBE and ωB97M-V on a cluster": {"on_each_member's_sign": {"agree": 3, "disagree": 0}, "on_each_pair's_order": {"agree": 2, "disagree": 0, "too_close_to_tell": 1}}, "all methods": {"on_each_member's_sign": {"agree": 3, "disagree": 0}, "on_each_pair's_order": {"agree": 2, "disagree": 0, "too_close_to_tell": 1}}, "HSE06-D3(BJ) against r²SCAN+rVV10": {"on_each_member's_sign": {"agree": 3, "disagree": 0}, "on_each_pair's_order": {"agree": 3, "disagree": 0}, "mean_difference": 0.11, "mean_absolute_difference_as_percent_of_the_mean_size": 9.0, "mean_absolute_difference_in_changes_between_members_as_percent_of_their_mean_size": 61.3}, "rev-vdW-DF2 against r²SCAN+rVV10": {"on_each_member's_sign": {"agree": 3, "disagree": 0}, "on_each_pair's_order": {"agree": 2, "disagree": 0, "too_close_to_tell": 1}, "mean_difference": -0.09, "mean_absolute_difference_as_percent_of_the_mean_size": 7.4, "mean_absolute_difference_in_changes_between_members_as_percent_of_their_mean_size": 25.8}, "RPBE against r²SCAN+rVV10": {"on_each_member's_sign": {"agree": 3, "disagree": 0}, "on_each_pair's_order": {"agree": 2, "disagree": 0, "too_close_to_tell": 1}, "mean_difference": 0.41, "mean_absolute_difference_as_percent_of_the_mean_size": 33.5, "mean_absolute_difference_in_changes_between_members_as_percent_of_their_mean_size": 61.3}, "ωB97M-V on a cluster against r²SCAN+rVV10": {"on_each_member's_sign": {"agree": 3, "disagree": 0}, "on_each_pair's_order": {"agree": 3, "disagree": 0}, "mean_difference": 0.163, "mean_absolute_difference_as_percent_of_the_mean_size": 13.4, "mean_absolute_difference_in_changes_between_members_as_percent_of_their_mean_size": 48.4}}}, {"quantity": "the adsorption energy, in eV", "methods_and_checks": [{"for": ["Cl₂"], "about": "Plane-wave PAW DFT on slabs in VASP 6.6.1, with no zero-point terms. A learned potential proposed the structures, r²SCAN+rVV10 converged them, and any other method is a single point on those. Where 17 saddles from the same search were set against experiments, mostly for small molecules on silicon and metals, r²SCAN+rVV10's energy from the gas was off by 0.38 eV on average (70% of their mean size), and too low in 16. Against seven measured activation energies of eliminations from silanes, halodisilanes and germanes in the gas, r²SCAN+rVV10 with zero-point terms was off by 0.18 eV on average (8%), and missed our mark on the changes between like reactions (0.28 eV off, or about 100% of their mean size). On those molecules ωB97M-V (7%) and CCSD(T) (5%) met our marks. The highest step of one atom's removal didn't predict the measured activation energies of eight whole etches of Si and SiO₂, and missed our mark. Three of those, all by halogens or their atoms, had a stage for which no path to a stable product was found, and the other five were off by 0.8 eV on average (about 80%). These checks, and any counts of repeated searches, are from calculations in our DFT code, another code. The quickest 26 of 28 steps that were searched afresh in both codes had the same sort of outcome, though in one a search found only a part of the path. Their r²SCAN+rVV10 barriers and other energies differed by a mean 0.018 eV (under 2%), and by at most 0.05 eV but for two reaction energies (0.13 and 0.28 eV), whose searches probably found different products. The other 2 weren't compared. RPBE has no dispersion term, so can put a state that dispersion binds, as it does a large adsorbed molecule, far too high. The methods' agreement is therefore also counted without it."}, {"for": ["HCl", "HF", "H₂O"], "about": "Plane-wave PAW DFT on slabs in VASP 6.6.1, with no zero-point terms. A learned potential proposed the structures, r²SCAN+rVV10 converged them, and any other method is a single point on those. Where 17 saddles from the same search were set against experiments, mostly for small molecules on silicon and metals, r²SCAN+rVV10's energy from the gas was off by 0.38 eV on average (70% of their mean size), and too low in 16. Against seven measured activation energies of eliminations from silanes, halodisilanes and germanes in the gas, r²SCAN+rVV10 with zero-point terms was off by 0.18 eV on average (8%), and missed our mark on the changes between like reactions (0.28 eV off, or about 100% of their mean size). On those molecules ωB97M-V (7%) and CCSD(T) (5%) met our marks. The highest step of one atom's removal didn't predict the measured activation energies of eight whole etches of Si and SiO₂, and missed our mark. Three of those, all by halogens or their atoms, had a stage for which no path to a stable product was found, and the other five were off by 0.8 eV on average (about 80%). These checks, and any counts of repeated searches, are from calculations in our DFT code, another code. The quickest 26 of 28 steps that were searched afresh in both codes had the same sort of outcome, though in one a search found only a part of the path. Their r²SCAN+rVV10 barriers and other energies differed by a mean 0.018 eV (under 2%), and by at most 0.05 eV but for two reaction energies (0.13 and 0.28 eV), whose searches probably found different products. The other 2 weren't compared. RPBE has no dispersion term, so can put a state that dispersion binds, as it does a large adsorbed molecule, far too high. The methods' agreement is therefore also counted without it. A value “on a cluster” is a hybrid's on the slab, corrected to the named method on a cluster that is cut from it, and so isn't independent of that hybrid's."}], "members": [{"member": "Cl₂", "note": "Its own record lists a doubt. A search for the etchant's first reaction there has a record of its own.", "r²SCAN+rVV10": -0.3, "HSE06-D3(BJ)": -0.3, "rev-vdW-DF2": -0.36, "RPBE": 0.07}, {"member": "HCl", "note": "Its own record lists a doubt.", "r²SCAN+rVV10": -0.19, "HSE06-D3(BJ)": -0.24, "rev-vdW-DF2": -0.19, "RPBE": 0.15, "ωB97M-V on a cluster": -0.2}, {"member": "HF", "note": "Its own record lists a doubt.", "r²SCAN+rVV10": -0.24, "HSE06-D3(BJ)": -0.2, "rev-vdW-DF2": -0.21, "RPBE": 0.02, "ωB97M-V on a cluster": -0.2}, {"member": "H₂O", "note": "Its own record lists a doubt.", "r²SCAN+rVV10": -0.25, "HSE06-D3(BJ)": -0.22, "rev-vdW-DF2": -0.22, "RPBE": 0.11, "ωB97M-V on a cluster": -0.24}], "agreement": {"margin": 0.03, "all methods but RPBE and ωB97M-V on a cluster": {"on_each_member's_sign": {"agree": 4, "disagree": 0}, "on_each_pair's_order": {"agree": 3, "disagree": 1, "too_close_to_tell": 2}}, "all methods": {"on_each_member's_sign": {"agree": 0, "disagree": 3, "too_close_to_tell": 1}, "on_each_pair's_order": {"agree": 2, "disagree": 3, "too_close_to_tell": 1}}, "HSE06-D3(BJ) against r²SCAN+rVV10": {"on_each_member's_sign": {"agree": 4, "disagree": 0}, "on_each_pair's_order": {"agree": 3, "disagree": 1, "too_close_to_tell": 2}, "mean_difference": 0.005, "mean_absolute_difference_as_percent_of_the_mean_size": 12.2, "mean_absolute_difference_in_changes_between_members_as_percent_of_their_mean_size": 88.2}, "rev-vdW-DF2 against r²SCAN+rVV10": {"on_each_member's_sign": {"agree": 4, "disagree": 0}, "on_each_pair's_order": {"agree": 3, "disagree": 0, "too_close_to_tell": 3}, "mean_difference": 0.0, "mean_absolute_difference_as_percent_of_the_mean_size": 12.2, "mean_absolute_difference_in_changes_between_members_as_percent_of_their_mean_size": 88.2}, "RPBE against r²SCAN+rVV10": {"on_each_member's_sign": {"agree": 0, "disagree": 3, "too_close_to_tell": 1}, "on_each_pair's_order": {"agree": 4, "disagree": 1, "too_close_to_tell": 1}, "mean_difference": 0.333, "mean_absolute_difference_as_percent_of_the_mean_size": 135.7, "mean_absolute_difference_in_changes_between_members_as_percent_of_their_mean_size": 102.9}, "ωB97M-V on a cluster against r²SCAN+rVV10": {"on_each_member's_sign": {"agree": 3, "disagree": 0}, "on_each_pair's_order": {"agree": 1, "disagree": 0, "too_close_to_tell": 2}, "mean_difference": 0.0133, "mean_absolute_difference_as_percent_of_the_mean_size": 8.8, "mean_absolute_difference_in_changes_between_members_as_percent_of_their_mean_size": 83.3}}}, {"quantity": "the reaction energy, in eV"}]}